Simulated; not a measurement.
{"formula": "Hf2MoSb", "space_group": "P4/mmm", "property": "orbital make-up of the electronic states", "method": {"name": "r²SCAN, with Löwdin's projections of the states", "program": "our DFT code", "known_error": "In our tests on 61 crystals, our DFT code and VASP agreed within 0.05 eV on a centre and 1 point on a share nine times in ten, but another choice of orbitals often changes a share by 10 to 60% of itself, and typically moves a centre by 0.1 eV, or by 0.3 for an early metal's d and 0.7 for a metal's p."}, "notes": ["Our DFT code projects the states on free atoms' orbitals, made orthogonal by Löwdin's method, and our own script averages over energy, so counts and shares are approximate.", "A shell's centre is the mean energy of the middle 80% of its filled states, over all its element's atoms, and its marks are the means around their 10% and 90% points. Its count includes its share of the bonds, so a formally empty shell has one too.", "Energies are from the Fermi level, and states are counted down to −17 eV. A shell may have gaps between its marks, so its centre is a mean and needn't be a level. Weight in a distant band can pull a mark far out, and the centre too.", "Densities of states are of both spins, and are converged to about 5%, except beside narrow peaks and in dips. Those at the Fermi level are averaged over about 0.1 eV, so beside a steep edge they take in its tail.", "The rest of the states lies in shells that aren't named, such as most elements' outer s, or in no orbital, as between the atoms. Most metals' empty p shells aren't projected on, so their neighbours' counts and shares take in part of that weight.", "These states are calculated without spin–orbit coupling, which would split Hf 5d and Sb 5p."], "caution": "The crystal's structure or ground state is in some doubt; see the notes after the results.", "values": {"filled_shells": {"Hf 5d": {"electrons_per_atom": 3.1, "centre_eV": -2.37, "lower_mark_eV": -6.0, "upper_mark_eV": -0.6}, "Mo 4d": {"electrons_per_atom": 5.4, "centre_eV": -1.92, "lower_mark_eV": -3.7, "upper_mark_eV": -0.7}, "Sb 5s": {"electrons_per_atom": 1.4, "centre_eV": -10.66, "lower_mark_eV": -11.9, "upper_mark_eV": -6.8}, "Sb 5p": {"electrons_per_atom": 3.5, "centre_eV": -4.03, "lower_mark_eV": -6.2, "upper_mark_eV": -1.4}}, "states_at_the_fermi_level_per_eV_per_atom": 0.55, "mean_states_per_eV_per_atom_in_ranges_from_the_fermi_level": {"−1.5 to 0 eV": 0.75, "−0.3 to 0 eV": 0.61, "0 to 0.3 eV": 0.52, "0 to 1.5 eV": 0.6}, "shares_at_the_fermi_level_percent": {"Hf 5d": 49, "Mo 4d": 29, "Sb 5p": 11, "Sb 5s": 1, "the rest": 10}, "states_at_the_fermi_level_per_eV_per_atom_of_its_element": {"Hf 5d": 0.54, "Mo 4d": 0.64, "Sb 5s": 0.03, "Sb 5p": 0.23}}, "structure": {"cell": {"a": 3.598, "c": 6.122}, "sites": [["Hf", "2g", 0, 0, 0.2399], ["Mo", "1c", 0.5, 0.5, 0], ["Sb", "1d", 0.5, 0.5, 0.5]], "relaxed_in": "r²SCAN", "starting_structure": "a calculated one from the Alexandria database"}, "ground_state": {"method": "r²SCAN", "program": "our DFT code", "energy_above_hull_meV_per_atom": 80, "magnetic_order": "ferromagnetic", "kind_of_order_is_decided_in_this_method": false}, "notes_on_the_results": {"notes": ["Within 1.5 eV of the Fermi level the density of states, per eV and atom and averaged over about 0.1 eV, is highest (1.66) at the lower end of that range. Within 1.5 eV of the Fermi level it is lowest (0.42) at +0.50 eV.", "The remaining notes are on the crystal's structure and ground state.", "The magnetic order is undecided, since the lowest states are too close to rank with confidence. DFT often gives a metal weak moments that the real one lacks, so this one's may not be real."]}, "run_times": {"this_property": ["Our DFT code, r²SCAN single point with density of states (4 atoms, 600 k-points, 3,564-point k-mesh for the density of states, spin-polarised): 96 s on 4 vCPUs (Intel Xeon)."]}}